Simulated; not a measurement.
{"formula": "CaLa2FeO6", "space_group": "P-1", "property": "magnetic ordering temperature, exchange couplings and magnons", "method": {"name": "r²SCAN+U (U = 2.5 eV on Fe) fit to collinear orders' energies, with a classical Monte Carlo", "program": "The DFT code and UppASD 6.0.2", "known_error": "On oxides and fluorides with a U it was mostly too low, and came within a quarter of the measured ordering temperature for 7 of 9 in our first test but only 1 of 11 in a second, where it gave 0.1 to 2 times the measured one, and it was far too high for a ferromagnetic iodide."}, "notes": ["The couplings are from the energies of collinear orders, with the relaxed crystal held. 21 runs were made, in cells of up to 40 atoms. The k-meshes have 16 to 36 points.", "The magnons are from linear spin-wave theory without anisotropy.", "The Curie–Weiss temperature is much rougher than an ordering temperature, and can have the wrong sign where couplings compete.", "A coupling's neighbours are the number of such pairs that an atom of its first site has, on average.", "With the same couplings, quantum spins S would have mean-field and Curie–Weiss temperatures (S + 1)/S times as large as these classical ones.", "With a U the couplings and magnons may still be too strong. Classical spins order too low, which can hide that in the temperature.", "The remaining notes are on the crystal's structure and ground state.", "The crystal's structure is within 0.1 Å of space group R-3.", "In our tests on oxides, the gap in r²SCAN with a U missed measured ones by 0.5 eV on average, and was about as often too wide as too narrow.", "r²SCAN+U can choose the wrong magnetic order, or give one to a crystal that really has none.", "With a U, an order of the d orbitals can distort a crystal far more than it really does."], "structure": {"cell": {"a": 5.545, "b": 5.576, "c": 5.586, "alpha": 62.3, "beta": 62.54, "gamma": 62.58}, "sites": [["Ca", "1a", 0, 0, 0], ["La", "2i", 0.2572, 0.2595, 0.2567], ["Fe", "1h", 0.5, 0.5, 0.5], ["O", "2i", 0.1862, 0.7135, 0.3575], ["O", "2i", 0.2831, 0.6428, 0.8155], ["O", "2i", 0.3598, 0.186, 0.7147]], "relaxed_in": "r²SCAN+U (U = 2.5 eV on Fe)", "starting_structure": "a calculated one from the Materials Project"}, "values": {"neel_temperature_K": 3.7, "mean_field_temperature_K": 5.3, "curie_weiss_temperature_K": -3.7, "model_keeps_the_order": true, "magnon_bandwidth_meV": 1.7, "fastest_magnon_speed_km_per_s": 0.86, "slowest_magnon_speed_km_per_s": 0.26, "mean_spins_with_what_they_induce_μB": {"Fe": 2.0}, "chief_couplings": [{"pair": "Fe–Fe", "distance_Å": 5.55, "neighbours": 2, "spins": "opposed", "J_meV": -0.32}, {"pair": "Fe–Fe", "distance_Å": 5.58, "neighbours": 2, "spins": "opposed", "J_meV": -0.18}, {"pair": "Fe–Fe", "distance_Å": 5.58, "neighbours": 2, "spins": "parallel", "J_meV": 0.09}, {"pair": "Fe–Fe", "distance_Å": 5.78, "neighbours": 2, "spins": "opposed", "J_meV": -0.13}, {"pair": "Fe–Fe", "distance_Å": 5.78, "neighbours": 2, "spins": "opposed", "J_meV": 0.05}, {"pair": "Fe–Fe", "distance_Å": 5.78, "neighbours": 2, "spins": "parallel", "J_meV": -0.04}, {"pair": "Fe–Fe", "distance_Å": 8.01, "neighbours": 2, "spins": "parallel", "J_meV": 0.05}, {"pair": "Fe–Fe", "distance_Å": 8.01, "neighbours": 2, "spins": "parallel", "J_meV": 0.01}]}, "ground_state": {"method": "r²SCAN+U", "program": "dft", "energy_above_hull_meV_per_atom": 93, "magnetic_order": "antiferromagnetic"}, "notes_on_the_results": {"notes": ["They are fitted to E = −Σ J e·e over pairs of unit vectors, so a positive J favours parallel spins. There are 8 couplings, out to 8.0 Å, which take in those of longer bonds. The fit misses the energies by 0.00 meV per spin, where those energies span 1.3 meV per spin.", "All of one atom's couplings add up to: Fe +1.37 meV. In such a sum each counts as positive where it favours this order. In the model, parallel spins lie 1.2 meV per spin above this order, with the structure held.", "In the model this order is stable against every small turn, so no spiral, canting or other order lies lower.", "The remaining notes are on the crystal's structure and ground state.", "The crystal's relaxation began in space group R-3 with 10 atoms in the primitive cell, and didn't keep that symmetry.", "Another structure of this formula, one from the Materials Project in space group P-1, lies 21 meV per atom below the crystal."]}, "run_times": {"this_property": ["r²SCAN+U single point, 21 runs (spin-polarised): from 9 s (20 atoms, 36 k-points) to 29 s (40 atoms, 3×3×3 k-mesh) on 16 vCPUs, summing to 7.0 min.", "UppASD, classical Heisenberg Monte Carlo temperature scan with the model's ground state and spin waves (2 spins and 16 couplings per cell, supercells of some thousands of spins): 14 s on 16 vCPUs (Intel Xeon).", "Together these used 1.9 vCPU-hours."]}}